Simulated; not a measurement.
{"formula": "ScVO4", "space_group": "I4_1/amd", "property": "vacancy", "of": {"defect": "Sc vacancy", "charge": 0}, "method": {"name": "r²SCAN supercell, relaxed in a fixed cell", "program": "dft", "known_error": "In 25 pure metals the vacancy's energy was 0.3 eV from the measured one on average and up to 1.1 eV off, and five vacancies other than O's in compounds with a gap were 0.2 to 1.1 eV too low; no alloy or metallic compound was checked, and of magnetic compounds only two oxides, whose O vacancies were 0.3 and 0.9 eV too high."}, "notes": ["It is in a supercell of 96 atoms that repeats every 11.4 Å.", "In the compound the chemical potential of Sc is at most its element's, and wherever it is lower, the vacancy costs less by as much.", "Only the neutral defect was calculated, though in a crystal with a gap a charged one may cost less.", "The remaining notes are on the crystal's structure and ground state.", "In our tests on thirteen oxides of pentavalent V, the gap in r²SCAN was from 13% narrower than the measured one to 30% wider, and more often wider."], "caution": "Some of these results are doubtful; see the notes after them.", "structure": {"origin_choice": 2, "cell": {"a": 6.781, "c": 6.116}, "sites": [["Sc", "4a", 0, 0.75, 0.125], ["V", "4b", 0, 0.25, 0.375], ["O", "16h", 0, 0.0571, 0.197]], "relaxed_in": "r²SCAN", "starting_structure": "a measured one from the Crystallography Open Database"}, "values": {"formation_energy_with_its_atom_put_in_its_element_eV": 15.05, "the_same_with_no_atom_moved_eV": 16.54, "element_as": "hcp Sc (space group P6_3/mmc, ferromagnetic in r²SCAN, unlike the real metal; the moments lower that metal by about 40 meV per Sc atom)", "change_of_net_moment_muB": 1.0}, "ground_state": {"method": "r²SCAN", "program": "dft", "energy_above_hull_meV_per_atom": 0, "magnetic_order": "none"}, "notes_on_the_results": {"notes": ["Relaxing moves the nearest atoms: 8 O by between 0.25 Å inwards and 0.37 Å outwards. That counts only the distance from the site, and the whole move is up to 1.00 Å. The distances that shorten by 0.4 Å or more, to under 3.6 Å, are 1 O–O from 2.90 to 1.42 Å, 1 O–V from 3.35 to 2.56 Å, 1 O–V from 3.66 to 2.84 Å, 1 O–Sc from 4.13 to 3.28 Å, 1 O–O from 3.45 to 3.05 Å and 1 O–O from 3.79 to 3.24 Å.", "The crystal's gap in r²SCAN is 3.02 eV, and the vacancy leaves 1.0 empty states in it, about 0.5 eV above the valence band. Further empty levels lie down to about 0.2 eV under the conduction band.", "Many real oxides, nitrides and halides trap a hole on one or two anions beside a cation's vacancy, and a functional without exact exchange tends to spread it. So such a vacancy's empty levels may lie much deeper in the gap, and nothing here shows that it is a shallow acceptor.", "A learned potential (PET-OMat) gave DFT its first guess. It also pushed the atoms around this vacancy to look for other minima, and the lowest that it reached in that way led DFT to a higher form. Four further starting structures for DFT had a new bond between two of the vacancy's anions. One of those gave the lowest form. Also relaxed: the same site from a starting structure with bonded anions, 0.26 eV higher (its largest move is O's 0.81 Å and its shortest new contact is O–O at 1.31 Å); the same site from a pushed guess, 0.47 eV higher (its largest move is O's 2.04 Å and its shortest new contact is O–O at 1.32 Å); the same site from a starting structure with bonded anions, 0.81 eV higher (its largest move is O's 0.91 Å, its shortest new contact is O–O at 1.29 Å and its highest filled level lies about 0.3 eV above the valence band); the same site from its first guess, 0.82 eV higher; the same site from a starting structure with bonded anions, 2.06 eV higher."]}, "run_times": {"this_property": ["The learned potential PET-OMat, relaxations of a supercell with a vacancy (95 atoms, 1 defect position): 2.2 min on 16 vCPUs (Intel Xeon).", "r²SCAN relaxation in a fixed cell, 13 runs (4 k-points): from 28 s (95 atoms, 6 steps) to 3.2 min (95 atoms, spin-polarised, 14 steps) on 16 vCPUs (AMD EPYC), summing to 17 min.", "r²SCAN single point, 18 runs (95 atoms, spin-polarised): from 34 s (4 k-points) to 3.3 min (3×3×3 k-mesh) on 16 vCPUs (AMD EPYC), summing to 16 min.", "r²SCAN single point, 2 runs (12 atoms): 5 s (32 k-points) and 9 s (6×6×6 k-mesh) on 4 vCPUs (AMD EPYC).", "Together these used 9.3 vCPU-hours.", "Its runs, timed or not, include those on the perfect crystal, but not any shared ones behind its element's energy."]}}